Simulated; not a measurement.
{"formula": "Sr5Fe3F19", "space_group": "Cc", "property": "magnetic ground state among collinear orders", "method": {"name": "r²SCAN+U (U = 2.5 eV on Fe)", "program": "dft", "known_error": "On oxides and halides with a U in our tests, it told rightly whether a magnet has a net moment or is an antiferromagnet in 158 of 184, missed measured ordered moments by 0.3 μB on average, and gave an order to 10 of 11 that really have none. Its competing phases and elements may have used any of our builds. Put on one zero, their energies agreed within 0.13 meV per atom in nine of ten, but about one magnetic run in fifty ended in another state."}, "notes": ["The moments are spins alone, and a site's is that within a sphere whose radius is about 0.4 of its atom's shortest bond.", "A label such as Fe3 counts that element's sites, in the structure's order.", "In our tests on five chlorides and bromides, the gap in r²SCAN with a U was up to 1.5 eV too narrow. We have tested no fluoride, whose gap may be several eV too narrow."], "caution": "Some of these results are doubtful; see the notes after them.", "values": {"magnetic_order": "antiferromagnetic", "kind_of_order_is_decided_in_this_method": false, "net_moment_μB_per_formula_unit": 0.0, "site_moments_μB": {"Fe3": [4.03, -4.03], "Fe1": [4.04, -4.04], "Fe2": [4.09, -4.09], "F11": [0.1, -0.1], "F10": [0.09, -0.09], "F18": [0.11, -0.11], "F12": [0.09, -0.09], "F6": [0.1, -0.1], "F2": [0.09, -0.09], "F5": [0.11, -0.11], "F17": [0.09, -0.09], "F16": [0.09, -0.09], "F8": [0.09, -0.09], "F9": [0.08, -0.08], "F13": [0.09, -0.09], "F1": [0.1, -0.1], "F15": [0.09, -0.09], "F7": [0.07, -0.07], "F3": [0.08, -0.08]}, "list_of_orders": [{"order": "the ground state's order (spins opposed in all of the Fe3–Fe3 pairs at 3.66 Å, none of the Fe1–Fe2 pairs at 4.77 Å, none of the Fe2–Fe3 pairs at 5.41 Å, all of the Fe1–Fe3 pairs at 5.44 Å and none at 5.47 Å)", "energy_meV_per_magnetic_atom": -7.5}, {"order": "spins opposed in all of the Fe3–Fe3 pairs at 3.66 Å, none of the Fe1–Fe2 pairs at 4.77 Å, all of the Fe2–Fe3 pairs at 5.41 Å, none of the Fe1–Fe3 pairs at 5.44 Å and all at 5.47 Å", "energy_meV_per_magnetic_atom": -7.5}, {"order": "spins opposed in all of the Fe3–Fe3 pairs at 3.66 Å, all of the Fe1–Fe2 pairs at 4.77 Å, all of the Fe2–Fe3 pairs at 5.41 Å, all of the Fe1–Fe3 pairs at 5.44 Å and all at 5.47 Å", "energy_meV_per_magnetic_atom": -7.5}, {"order": "parallel spins", "energy_meV_per_magnetic_atom": 0}]}, "structure": {"cell": {"a": 16.101, "b": 14.229, "c": 7.323, "beta": 116.89}, "sites": [["Sr", "4a", 0, 0.0269, 0], ["Sr", "4a", 0.0496, 0.271, 0.3566], ["Sr", "4a", 0.2208, 0.4359, 0.054], ["Sr", "4a", 0.2496, 0.0668, 0.5341], ["Sr", "4a", 0.4172, 0.2272, 0.2392], ["Fe", "4a", 0.1499, 0.1715, 0.9342], ["Fe", "4a", 0.3191, 0.3351, 0.6401], ["Fe", "4a", 0.4751, 0.0014, 0.4489], ["F", "4a", 0.0365, 0.384, 0.0677], ["F", "4a", 0.0497, 0.0945, 0.7489], ["F", "4a", 0.0591, 0.2033, 0.0391], ["F", "4a", 0.084, 0.0983, 0.3894], ["F", "4a", 0.0908, 0.4452, 0.5054], ["F", "4a", 0.0919, 0.2728, 0.7398], ["F", "4a", 0.1747, 0.0676, 0.1364], ["F", "4a", 0.2244, 0.2386, 0.559], ["F", "4a", 0.2314, 0.403, 0.3941], ["F", "4a", 0.2383, 0.1033, 0.8705], ["F", "4a", 0.244, 0.2548, 0.1052], ["F", "4a", 0.2696, 0.415, 0.7841], ["F", "4a", 0.3562, 0.063, 0.3506], ["F", "4a", 0.376, 0.3855, 0.2456], ["F", "4a", 0.39, 0.2576, 0.5426], ["F", "4a", 0.4029, 0.4377, 0.6721], ["F", "4a", 0.406, 0.2844, 0.9082], ["F", "4a", 0.4145, 0.1053, 0.7892], ["F", "4a", 0.4711, 0.0564, 0.186]], "relaxed_in": "r²SCAN+U (U = 2.5 eV on Fe)", "starting_structure": "a calculated one from the Materials Project"}, "ground_state": {"method": "r²SCAN+U", "program": "dft", "energy_above_hull_meV_per_atom": 10}, "notes_on_the_results": {"notes": ["By their coarse meshes of k-points, the list's energies can be several meV off.", "The crystal's relaxation began in space group P1 with 54 atoms in the primitive cell, and ended within 0.03 Å of the higher symmetry of space group Cc.", "The magnetic order is undecided, since the lowest states are too close to rank with confidence. One of them has a net moment of 5.0 μB per formula unit, and the values are for another. Spins are opposed in all of the Fe3–Fe3 pairs at 3.66 Å and in none of the Fe1–Fe2 pairs at 4.77 Å. The spins form (001) layers 1.3 to 2.0 Å apart, two up and two down.", "This is the lowest state found from 30 collinear starts. The list's distances and energies, per Fe, are from rougher runs with fewer k-points, on the structure relaxed from parallel spins. With the two compared states relaxed and with the full k-points, this state lies 7.8 meV per Fe below parallel spins. The list leaves out further states, from −7.5 up."]}}